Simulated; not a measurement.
{"formula": "Y4Ru7Ge6", "space_group": "Im-3m", "property": "Mössbauer parameters", "of": {"nucleus": "99Ru"}, "method": {"name": "r²SCAN", "program": "dft", "known_error": "In our tests its isomer shifts missed 11 measured ones by 0.06 mm/s on average, of a range of 1.9."}, "notes": ["The parameters are for atoms at rest. Velocities are for the γ ray of 89.4 keV. The coupling is eQVzz, for the excited level's tabulated quadrupole moment Q of +231 mb (Stone, IAEA, INDC(NDS)-0833, 2021). A site's number counts its element's sites in the structure's order.", "The isomer shift is against Ru metal, from the density at the nucleus by a straight line that is fitted to the measured shifts of 11 sites. Four of those are complex ions, which we calculated in salts of our own choice. We haven't compared this nucleus's calculated couplings with measured ones."], "structure": {"cell": {"a": 8.333}, "sites": [["Y", "8c", 0.25, 0.25, 0.25], ["Ru", "2a", 0, 0, 0], ["Ru", "12d", 0.25, 0, 0.5], ["Ge", "12e", 0.3181, 0, 0]], "relaxed_in": "r²SCAN", "starting_structure": "a calculated one from the Alexandria database"}, "values": {"sites": {"Ru1": {"isomer_shift_mm_per_s": -0.6, "quadrupole_coupling_mm_per_s": 0}, "Ru2": {"isomer_shift_mm_per_s": -0.29, "quadrupole_coupling_mm_per_s": -0.07, "Vzz_1e21_V_per_m2": -0.85, "asymmetry": 0, "Vzz_axis": "along ⟨100⟩"}}, "mean_isomer_shift_mm_per_s": -0.34}, "ground_state": {"method": "r²SCAN", "program": "dft", "energy_above_hull_meV_per_atom": 51, "magnetic_order": "none"}, "notes_on_the_results": {"notes": ["By Löwdin's projections, Ru1's d orbitals hold 7.48 electrons; Ru2's d orbitals hold 7.43 electrons, and dxy + dx²−y² − (dxz + dyz)/2 − dz² is +0.30, with z along the axis of Vzz. These counts move charge from anions to cations, so they compare only between sites with like neighbours, and to about 0.03 electron. A positive imbalance makes Vzz more positive, but uneven p orbitals, which aren't counted, often outweigh it."]}, "run_times": {"this_property": ["r²SCAN single point with electric field gradients (17 atoms, 9×9×9 k-mesh): 10 s on 16 vCPUs (Intel Xeon).", "r²SCAN single point with electric field gradients (17 atoms, 7×7×7 k-mesh): 23 s on 4 vCPUs (Intel Xeon).", "r²SCAN single point (17 atoms, 7×7×7 k-mesh): 33 s on 4 vCPUs (Intel Xeon).", "Together these used 6.4 vCPU-minutes."]}}